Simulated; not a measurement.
{"formula": "Y2NiPt3Ge4", "space_group": "P-4m2", "property": "surface energy and work function", "of": {"face": "(0 0 1)", "terminations": ["Y, with Ge at 1.16 Å beneath it as cut", "Pt, with 2 Ge at 1.41 Å beneath it as cut"]}, "method": {"name": "r²SCAN on a slab", "program": "dft", "known_error": "In our r²SCAN tests, work functions were 0.2 eV too low on average and up to 0.7 (37 faces of 16 crystals), and five elements' mean surface energies within 21% of measurement; compounds' are untested."}, "notes": ["The surface stress is rough: in our test on one face of a metal, it went from 0.8 to 1.9 N/m with the mesh and the thickness.", "The cut breaks 23.1 Y–Ge (3.40 Å), 23.1 Y–Pt (3.21 Å) and 5.8 Pt–Ge (2.44 Å) bonds per nm², for the two new faces together.", "The slab's two sides differ, so its energy and stress are their means, and any pair of numbers is in the order of the terminations.", "The slab is bare and stoichiometric. A learned potential (PET-OMat) chose its cut and starting positions, from which r²SCAN relaxed it, with its middle held. A reconstruction may have been missed, and no other thickness was tried.", "The values leave out spin–orbit coupling."], "structure": {"cell": {"a": 4.159, "c": 10.34}, "sites": [["Y", "2g", 0, 0.5, 0.2397], ["Ni", "1a", 0, 0, 0], ["Pt", "1b", 0.5, 0.5, 0], ["Pt", "2g", 0, 0.5, 0.6361], ["Ge", "1c", 0.5, 0.5, 0.5], ["Ge", "1d", 0, 0, 0.5], ["Ge", "2g", 0, 0.5, 0.8721]], "relaxed_in": "r²SCAN", "starting_structure": "a calculated one from the Alexandria database", "slab": {"atoms": 20, "thickness_A": 20.7, "surface_cell": {"a": 4.16, "b": 4.16, "gamma": 90.0}}}, "values": {"mean_surface_energy_J_per_m2": 1.59, "work_function_eV": [2.58, 4.79], "mean_tensile_surface_stress_averaged_over_directions_N_per_m": -0.1, "outer_atoms_move_out_from_slab_middle_A": [{"Y": -0.43}, {"Pt": -0.15}]}, "ground_state": {"method": "r²SCAN", "program": "dft", "energy_above_hull_meV_per_atom": 24, "magnetic_order": "none"}, "notes_on_the_results": {"notes": ["Another cut of this face gives 1.49 J/m², as the mean of its two sides."]}, "run_times": {"this_property": ["The learned potential PET-OMat, first guess at the structure, which DFT may not use (10 atoms): 9 s on 4 vCPUs (AMD EPYC).", "The learned potential PET-OMat, screening and relaxations of candidate slabs, 3 runs (at most 112 atoms): from 37 s (1 face) to 4.7 min (13 faces) on 16 vCPUs (AMD EPYC), summing to 6.0 min.", "r²SCAN relaxation in a fixed cell, 4 runs (cell with vacuum): from 24 s (20 atoms, 81 k-points, 5 steps) to 3.4 min (50 atoms, 28 k-points, 6 steps) on 16 vCPUs, summing to 9.2 min.", "r²SCAN single point, 8 runs: from 29 s (10 atoms, 1,183 k-points) to 1.7 min (30 atoms, 78 k-points, cell with vacuum) on 16 vCPUs, summing to 9.5 min.", "Together these used 6.6 vCPU-hours.", "These runs were for 4 cuts of its faces together."]}}